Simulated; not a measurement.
{"formula": "RbIrSe2", "space_group": "P-3m1", "property": "refractive index and optical absorption", "method": {"name": "r²SCAN+rVV10 by independent particles, moved to HSE06's gap, without excitons, local fields, phonons or spin–orbit coupling", "program": "dft", "known_error": "In our tests on 54 crystals with direct gaps over 1.2 eV, it missed the refractive index measured below the gap by 3% on average, while Abbe numbers were about a quarter too high, and absorption near the edge was often only half the measured."}, "notes": ["If p, d or f levels of Ir form a band edge, spin–orbit coupling mixes them, which can brighten a weak or forbidden transition, though not one that parity forbids.", "The onsets share the error of HSE06's gap. In our tests on nine compounds of Pd, Pt or Ir without moments, none an oxide, fluoride or chloride, HSE06 missed the measured gap by 0.3 eV on average, either way.", "Coordinates of k are in the reciprocal axes of the conventional cell.", "The remaining notes are on the crystal's structure and ground state.", "The gap in r²SCAN+rVV10 is typically 20 to 30% too narrow, by our tests."], "caution": "Some of these results are doubtful; see the notes after them.", "structure": {"cell": {"a": 3.856, "c": 7.46}, "sites": [["Rb", "1a", 0, 0, 0], ["Ir", "1b", 0, 0, 0.5], ["Se", "2d", "1/3", "2/3", 0.3392]], "relaxed_in": "r²SCAN+rVV10", "starting_structure": "a calculated one from the Alexandria database"}, "values": {"refractive_index_at_long_wavelengths": 2.87, "electronic_permittivity": 8.24, "refractive_index_at_589_nm": 3.33, "refractive_index_at_589_nm_by_polarisation": {"across c": 3.54, "along c": 2.87}, "birefringence_at_long_wavelengths": 0.493, "birefringence_at_589_nm": 0.671, "abbe_number": null, "onset_of_direct_absorption_at_1_per_μm_eV": 2.22, "onset_above_band_gap_eV": 0.21, "onset_of_direct_absorption_at_10_per_μm_eV": 2.6, "direct_absorption_at_589_nm_per_μm": 0, "efficiency_of_an_ideal_solar_cell_0.5_μm_thick_by_direct_absorption_percent": 15.9}, "ground_state": {"method": "r²SCAN+rVV10", "program": "dft", "energy_above_hull_meV_per_atom": 0, "magnetic_order": "none"}, "notes_on_the_results": {"notes": ["Every transition is moved up by 0.76 eV, which makes the least direct gap 2.20 eV, as in HSE06. The band gap in HSE06 is 2.00 eV, and without phonons nothing is absorbed between the two.", "The transition across r²SCAN+rVV10's least direct gap, at a point near k = (0.23, 0, 0.36), is weak: its Kane energy 2|p|²/m is 0.45 eV, as a mean over polarisations (0.24 across c and 0.86 along c). The first transition at that point whose mean Kane energy is 1 eV or more lies 0.87 eV higher.", "The polarisations' onsets lie close together: their spread, from where one reaches 1 per μm to where all do, is 0.04 eV.", "Up to 9 eV, the mean ε₂, smoothed by 0.1 eV, has peaks of 11 at 4.1 eV, 7.2 at 5.9 eV and 9.3 at 7.6 eV.", "The mean index rises by 0.6791 from 656 to 486 nm, for an Abbe number of 3.4, which doesn't count, since the crystal absorbs at or near those wavelengths.", "Sunlight (AM1.5G) offers 14.5 mA/cm² above the band gap of 2.00 eV, of which a film 500 nm thick on a mirror, with no reflection at its front, absorbs 10.2 by direct transitions. With only the radiative loss of a perfect absorber with that gap, a film's efficiency would be 15.9%.", "Spin–orbit coupling, which is left out, narrows the least direct gap by 0.07 eV, and may move the onsets by as much."]}, "run_times": {"this_property": ["HSE06 single point with band energies (4 atoms, 196 k-points, bands at 7 k-points): 17 s on 16 vCPUs (Intel Xeon).", "r²SCAN+rVV10 single point with independent-particle optics (4 atoms, 243 k-points, 53 bands, k·p interpolation between the k-points): 27 s on 4 vCPUs (Intel Xeon).", "r²SCAN+rVV10 single point with independent-particle optics (4 atoms, 243 k-points, 1 k-point for the optics, 12 empty bands): 13 s on 4 vCPUs (Intel Xeon).", "Together these used 7.2 vCPU-minutes."]}}